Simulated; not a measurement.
{"formula": "Na3Cr(CO3)(PO4)", "space_group": "P2_1/m", "property": "altermagnetism and spin splitting", "method": {"name": "r²SCAN+U (U = 1 eV on Cr)", "program": "dft", "known_error": "Its classing of a given order agreed with a second analysis for all 137 antiferromagnets in our tests, so it is as sure as the calculated order and structure."}, "notes": ["In the calculated order, spins are opposed in half of the Cr–Cr pairs at 4.85 Å and in half at 5.00 Å. The real crystal's pattern can be another.", "The remaining notes are on the crystal's structure and ground state.", "In our tests on oxides, the gap in r²SCAN with a U missed measured ones by 0.5 eV on average, and was about as often too wide as too narrow.", "r²SCAN+U can choose the wrong magnetic order, or give one to a crystal that really has none."], "caution": "The crystal's structure or ground state is in some doubt; see the notes after the results.", "values": {"is_altermagnet": false, "largest_spin_moment_within_a_sphere_μB": 3.13}, "structure": {"cell": {"a": 5.183, "b": 6.545, "c": 9.072, "beta": 91.12}, "sites": [["Na", "2e", 0.2164, 0.25, 0.09], ["Na", "4f", 0.248, 0.499, 0.7399], ["Cr", "2e", 0.7687, 0.25, 0.6443], ["C", "2e", 0.7168, 0.25, 0.9465], ["P", "2e", 0.316, 0.25, 0.4179], ["O", "2e", 0.1939, 0.25, 0.5691], ["O", "2e", 0.4881, 0.25, 0.8913], ["O", "2e", 0.6151, 0.25, 0.4359], ["O", "2e", 0.7572, 0.25, 0.0866], ["O", "2e", 0.9147, 0.25, 0.8601], ["O", "4f", 0.2361, 0.0621, 0.3236]], "relaxed_in": "r²SCAN+U (U = 1 eV on Cr)", "starting_structure": "a calculated one from the Materials Project"}, "ground_state": {"method": "r²SCAN+U", "program": "dft", "energy_above_hull_meV_per_atom": 56, "magnetic_order": "antiferromagnetic"}, "notes_on_the_results": {"notes": ["It isn't an altermagnet, since a translation takes one spin's atoms to the other's, which makes the two spins' bands the same at every k-point. None of the orders that were searched is one.", "The remaining notes are on the crystal's structure and ground state.", "Learned potentials relaxed some other structures of this formula and put them higher, and DFT didn't calculate them, so one may still be lower."]}}